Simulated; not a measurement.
{"formula": "Sr3TaO6", "space_group": "C2/m", "property": "magnetocrystalline anisotropy and orbital moments", "method": {"name": "r²SCAN with spin–orbit coupling, by second variation with a local stand-in for r²SCAN's exchange–correlation kernel in the spins' response", "program": "dft", "known_error": "On 20 ferromagnetic metals in our tests, given their measured structures and orders, it had the measured easy direction for 15 and the anisotropy constant within a factor of two for 10, but another order can reverse its sign."}, "notes": ["These values belong to the calculated collinear order, which may well not be the real one, and another order would have others.", "The finest k-mesh has 2,016 points, with 93 empty bands and a smearing of 0.1 eV.", "An element's sites are numbered as they come in the structure.", "The remaining notes are on the crystal's structure and ground state.", "r²SCAN can give a metal moments that are too large, or that the real one lacks, and can choose the wrong order."], "caution": "The crystal's structure or ground state is in some doubt; see the notes after the results.", "values": {"anisotropy_constant_MJ_per_m3": null}, "structure": {"cell": {"a": 10.259, "b": 6.016, "c": 6.008, "beta": 123.45}, "sites": [["Sr", "2a", 0, 0, 0], ["Sr", "4i", 0.245, 0, 0.7157], ["Ta", "2d", 0, 0.5, 0.5], ["O", "4i", 0.2853, 0, 0.1649], ["O", "8j", 0.0692, 0.2694, 0.3501]], "relaxed_in": "r²SCAN", "starting_structure": "a calculated one from the Alexandria database"}, "ground_state": {"method": "r²SCAN", "program": "dft", "energy_above_hull_meV_per_atom": 104, "magnetic_order": "ferromagnetic"}, "notes_on_the_results": {"notes": ["None of the figures below is given as a value, since it is an oxide or a halide that comes out as a metal, which is often false and then spoils the anisotropy.", "Spin–orbit coupling is added to the collinear state by second variation. In r²SCAN the spin moments within atomic spheres are O1 0.25, O2 0.12 μB. The net spin moment gives μ₀M = 0.08 T.", "The easiest direction comes out as [0.70 0 1]. Spins along [−0.32 0 1] cost 0.0088 meV per magnetic atom more, and along b, the hardest, 0.0113. The barrier between the first two is K = 0.0181 MJ/m³, to within about 0.0119 from the k-points and their smearing.", "Orbital moments within atomic spheres, in second variation, with the spins along [0.70 0 1] and then along [−0.32 0 1], and positive where parallel to the atom's spin: Ta −0.002 and −0.003; O1 0.006 and 0.002 μB.", "The remaining notes are on the crystal's structure and ground state.", "The crystal's carriers and moments are those of holes in its anions' p bands. A functional without exact exchange spreads such holes too far, and so can a hybrid on the same symmetric structure. A real crystal would probably trap them, on single anions or in bonds between two, and not be a magnetic metal."]}, "run_times": {"this_property": ["r²SCAN single point with force-theorem magnetic anisotropy, 2 runs (10 atoms, 252 k-points, spin-polarised): 34 s and 1.8 min (2,016-point k-mesh for the non-self-consistent bands) on 16 vCPUs (AMD EPYC).", "pymatgen, Ewald sums of magnetic dipoles: 1 s on 4 vCPUs (AMD EPYC).", "Together these used 37 vCPU-minutes."]}}